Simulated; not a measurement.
{"material": "amorphous Zn₆₅In₂₅Ga₁₀ oxide", "nominal_atomic_percent": {"Ga": 4.6, "In": 11.49, "O": 54.02, "Zn": 29.89}, "how_its_cells_were_made": "The learned potential PET-MAD-S 1.6 cooled 6 melts of about 100 atoms (starting temperature 2800 to 3200 K) at 63 to 570 K/ps, with its pressure corrected to DFT's, to 45% of their starting temperature, and then to 300 K in a few ps. VASP, in r²SCAN+rVV10 without spin, then relaxed each glass's atoms and volume at 0 K. Springs kept the hot anions from pairing. So fast a quench leaves more disorder than a real glass has, and the composition may really crystallise or unmix.", "cell": "Number 2 of 6. One cell's values scatter about the glass's.", "atoms_in_the_cell": {"Ga": 4, "In": 12, "O": 54, "Zn": 30}, "structure": {"method": "A learned potential's quench, last relaxed in r²SCAN+rVV10 by our DFT code.", "cubic_cell_side_angstrom": 10.692, "positions_angstrom": {"Ga": [[6.66, 9.17, 3.81], [5.19, 10.13, 6.45], [8.51, 6.43, 10.2], [0.63, 3.4, 1.55]], "In": [[7.99, 4.46, 2.87], [0.87, 10.54, 1.23], [2.28, 7.68, 3.51], [6.17, 3.9, 10.57], [1.88, 8.87, 6.61], [3.35, 5.36, 0.93], [5.36, 3.37, 5.87], [3.49, 10.11, 9.28], [6.36, 1.26, 8.54], [2.43, 3.26, 3.95], [9.92, 0.49, 7.25], [3.54, 1.77, 0.85]], "O": [[3.5, 10.46, 7.21], [5.03, 0.7, 10.2], [4.29, 8.45, 10.2], [6.57, 6.02, 3.51], [0.11, 9.8, 5.91], [9.68, 4.22, 7.28], [6.23, 9.87, 7.96], [4.0, 3.57, 10.62], [1.78, 1.96, 2.06], [3.79, 6.83, 2.36], [8.4, 8.52, 3.65], [1.74, 8.94, 8.73], [5.69, 8.74, 5.32], [4.65, 5.8, 8.88], [5.93, 5.54, 6.14], [3.38, 3.26, 6.56], [9.37, 9.65, 8.59], [7.08, 0.3, 3.88], [10.26, 8.86, 0.62], [9.04, 5.18, 4.55], [3.37, 7.49, 7.17], [7.58, 2.41, 9.93], [7.11, 3.1, 4.63], [5.65, 1.2, 6.17], [8.51, 6.31, 1.36], [4.48, 3.56, 3.8], [2.29, 1.28, 4.72], [1.92, 4.84, 8.09], [6.82, 3.14, 1.75], [7.43, 7.85, 9.74], [0.24, 7.35, 3.51], [4.64, 0.85, 2.4], [2.22, 0.66, 10.36], [8.45, 7.46, 6.51], [7.64, 5.03, 9.34], [0.96, 1.67, 7.68], [5.67, 3.3, 8.15], [5.58, 5.77, 0.72], [9.64, 1.56, 5.31], [0.86, 3.99, 5.12], [9.59, 3.24, 2.13], [10.53, 10.47, 2.99], [1.83, 4.62, 2.34], [5.91, 8.81, 2.13], [2.08, 6.51, 10.53], [0.64, 3.6, 10.42], [2.9, 9.16, 4.79], [7.83, 0.15, 1.13], [3.23, 6.11, 4.81], [8.15, 1.59, 7.46], [10.17, 1.0, 0.05], [2.52, 9.46, 2.08], [0.6, 6.94, 6.2], [10.08, 6.57, 9.23]], "Zn": [[3.22, 10.66, 3.56], [8.54, 3.33, 8.52], [8.92, 10.14, 10.42], [7.76, 8.65, 7.94], [0.79, 1.86, 9.6], [0.84, 5.32, 9.67], [9.64, 7.81, 2.13], [6.64, 7.0, 1.84], [2.76, 1.46, 6.62], [9.81, 6.2, 7.28], [5.95, 10.6, 1.11], [5.94, 2.13, 3.21], [8.6, 2.04, 0.88], [9.42, 3.46, 5.38], [0.47, 0.62, 4.53], [3.06, 7.16, 9.03], [4.7, 7.1, 5.86], [0.25, 5.7, 4.48], [4.71, 5.51, 3.62], [0.13, 8.38, 9.51], [5.66, 7.14, 9.9], [2.3, 5.86, 6.49], [7.53, 6.31, 5.22], [7.61, 1.36, 5.49], [0.89, 3.55, 7.06], [6.29, 5.29, 7.97], [4.05, 8.52, 1.39], [3.73, 4.06, 8.45], [8.7, 10.61, 2.88], [9.81, 8.29, 5.11]]}}, "density": {"method": "The volume that VASP's r²SCAN+rVV10 gave after the learned potential's quench.", "known_error": "It was 4% from the measured density (root mean square) in 45 oxide glasses and dense films.", "g_per_cm3": 6.09}, "thermal_conductivity": {"method": "Calculated by the harmonic theory of Allen and Feldman, in r²SCAN+rVV10 without spin, by our plane-wave PAW DFT code. That relaxed the cell's atoms again at its volume, to 0.003 eV/Å, and found its force constants by perturbation theory, at 500 eV and Γ. They were interpolated to 4×4×4 wavevectors, with the long-ranged forces of the Born charges. A mode's diffusivity sums its couplings to the others by the heat flux, and we gave that sum's delta function a Gaussian's standard deviation of 0.94 meV, which is four spacings of the lower half of the modes. The modes have Bose–Einstein statistics, and the structure is frozen at every temperature. Anharmonicity, the long free paths of sound waves, any electrons' heat and a film's interfaces are left out.", "known_error": "It usually reads low, and it failed its check on films. For about 55 bulk oxide glasses at room temperature, it gave a median 0.8 of the measured value, and 0.65 to 1.1 for eight in ten. About a quarter of those were measured as diffusivities, which we multiplied by our own heat capacities. For 19 oxide and nitride films the median was 0.8 too, but that range was 0.5 to 1.6, and it predicted the changes between one laboratory's films no better than assuming none. In–Zn and In–Ga–Zn oxides read 0.45 to 0.75, and no oxide of Hf or Zr could be checked. Other temperatures are nearly unchecked, and the cold values can be much lower still, as Si₃N₄'s was at 100 K.", "cautions": ["Some of these results are doubtful; see the notes after them."], "at_300_k_w_per_m_k": 0.784, "along_x_y_and_z_at_300_k_w_per_m_k": [0.819, 0.76, 0.772], "by_temperature_w_per_m_k": {"100 K": 0.462, "150 K": 0.595, "200 K": 0.683, "250 K": 0.743, "300 K": 0.784, "400 K": 0.832, "500 K": 0.858, "600 K": 0.873}, "notes_on_the_results": {"cautions": ["In this cell, the Bragg reflections are near or over our limit for a glass, so there may be some crystalline order."]}}, "dielectric_response": {"method": "Perturbation theory in r²SCAN+rVV10 by our DFT code, on a shifted 2×2×2 mesh, with the ions' part from the harmonic modes at Γ. One soft mode can dominate that part in a cell.", "known_error": "These weren't themselves checked against measurements. In 356 oxide cells both constants were a median 2% above those of a method in VASP, whose static constant erred by about 25% against measured oxides. That one was 1.6 to 1.8 times too high for five of nine films with much La or Zr, and only 0.4 to 0.6 of the four highest measured constants, those of Nb₂O₅, SrTa₂O₆, LaLuO₃ and a bismuth borate.", "electronic_dielectric_constant": 4.41, "static_dielectric_constant": 14.1, "mean_born_charges_e": {"Ga": 2.82, "In": 3.21, "O": -2.1, "Zn": 2.12}}, "notes_on_the_results": {"remarks": ["1 of the 6 melts showed Bragg peaks at first, and ended amorphous only when cooled again, faster."]}, "run_times": ["r²SCAN+rVV10 relaxation, perturbation theory with a field and Allen–Feldman sums in our DFT code (100 atoms): 661 s on 16 vCPUs (AMD EPYC)."]}